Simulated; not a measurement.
{"formula": "CaRh2", "space_group": "Fd-3m", "property": "phonon spectrum", "method": {"name": "harmonic phonons by finite displacements in r²SCAN", "program": "The DFT code for the forces and phonopy 4.13 for the interpolation, with our own scripts for the force constants and sums", "known_error": "In our tests on crystals that r²SCAN makes metals without moments, the entropy at 298 K was typically 2% from the measured one and at worst 13% too low (13 crystals), the highest optical frequency at Γ, without any longitudinal shift, typically 4% and at worst 14% (14), and the zone's boundary wasn't tested."}, "notes": ["The force constants are from frozen waves at 3 distinct wavevectors, on a superlattice that is at least 10 Å across.", "The electrons are smeared by 0.15 eV, which weakens any anomaly that comes from the Fermi surface.", "The sums over the modes are given whether or not the crystal survives to each temperature, and leave out anharmonicity, thermal expansion and the electrons' part.", "The k-points can move a metal's low modes far: in our tests a denser mesh raised one by half in one metal, and made a large imaginary one real in another.", "An instability that the Fermi surface causes between the calculated wavevectors could be missed, as could a weak one to a uniform strain.", "The Debye temperature is that of a Debye spectrum with the same mean frequency, and can lie far from the usual one, which rests on the sound waves.", "The dispersion's lines are in the reciprocal axes of the conventional cell, and run from Γ up to the wave that doubles the primitive cell. A point with * is interpolated, which is least sure for the lowest branches, and can make a real mode imaginary.", "The remaining notes are on the crystal's structure and ground state.", "A real form can lie above another if it is made at high pressure or temperature. DFT can also misrank two forms, as r²SCAN puts rutile above anatase, and hcp Co above bcc."], "caution": "The crystal's structure or ground state is in some doubt; see the notes after the results.", "structure": {"origin_choice": 2, "cell": {"a": 7.502}, "sites": [["Ca", "8a", 0.125, 0.125, 0.125], ["Rh", "16d", 0.5, 0.5, 0.5]], "relaxed_in": "r²SCAN", "starting_structure": "a calculated one from the Materials Project"}, "values": {"has_imaginary_modes": false, "highest_frequency_cm-1": 259, "optical_frequencies_at_gamma_cm-1": [94, 94, 98, 98, 98, 114, 114, 114, 188, 188, 188, 225, 225, 225, 259], "frequencies_at_zone_boundary_cm-1": {"L": [67, 67, 82, 82, 102, 102, 105, 125, 141, 141, 166, 173, 173, 205, 223, 230, 230, 233], "X": [89, 89, 97, 97, 117, 117, 122, 122, 140, 140, 165, 165, 193, 193, 211, 211, 237, 237]}, "dispersion_cm-1": {"(ζ, 0, 0)": {"ζ = 0": [0, 0, 0, 94, 94, 98, 98, 98, 114, 114, 114, 188, 188, 188, 225, 225, 225, 259], "ζ = 1/4*": [37, 37, 54, 88, 97, 100, 100, 103, 122, 122, 123, 181, 181, 184, 223, 228, 228, 257], "ζ = 1/2*": [69, 69, 78, 94, 103, 103, 107, 112, 140, 140, 146, 167, 167, 177, 218, 233, 233, 249], "ζ = 3/4*": [77, 91, 91, 103, 109, 109, 116, 120, 150, 150, 158, 158, 177, 182, 208, 235, 236, 236], "ζ = 1": [89, 89, 97, 97, 117, 117, 122, 122, 140, 140, 165, 165, 193, 193, 211, 211, 237, 237]}, "(ζ, ζ, 0)": {"ζ = 0": [0, 0, 0, 94, 94, 98, 98, 98, 114, 114, 114, 188, 188, 188, 225, 225, 225, 259], "ζ = 1/4*": [40, 51, 78, 88, 94, 102, 104, 105, 115, 128, 142, 176, 176, 183, 226, 227, 230, 255], "ζ = 1/2*": [72, 77, 86, 102, 105, 106, 115, 122, 129, 149, 158, 169, 170, 188, 220, 230, 233, 239], "ζ = 3/4*": [82, 93, 102, 103, 110, 114, 114, 123, 143, 146, 158, 161, 189, 206, 208, 218, 234, 235], "ζ = 1": [89, 89, 97, 97, 117, 117, 122, 122, 140, 140, 165, 165, 193, 193, 211, 211, 237, 237]}, "(ζ, ζ, ζ)": {"ζ = 0": [0, 0, 0, 94, 94, 98, 98, 98, 114, 114, 114, 188, 188, 188, 225, 225, 225, 259], "ζ = 1/8*": [27, 27, 52, 92, 92, 99, 101, 101, 117, 117, 128, 181, 185, 185, 226, 226, 227, 258], "ζ = 1/4*": [50, 50, 87, 87, 96, 102, 105, 105, 125, 125, 157, 168, 179, 179, 227, 228, 228, 252], "ζ = 3/8*": [65, 65, 81, 81, 104, 105, 105, 121, 136, 136, 162, 175, 175, 188, 225, 229, 229, 242], "ζ = 1/2": [67, 67, 82, 82, 102, 102, 105, 125, 141, 141, 166, 173, 173, 205, 223, 230, 230, 233]}}, "density_of_states": {"bin_width_cm-1": 20, "percent_of_modes": [0, 0, 1, 6, 13, 23, 6, 12, 10, 6, 6, 16, 2]}, "mean_frequency_cm-1": 148, "mean_frequency_by_element_cm-1": {"Ca": 186, "Rh": 129}, "debye_temperature_of_the_mean_frequency_K": 284, "widest_gap_cm-1": 0, "zero_point_energy_meV_per_atom": 27.6, "vibrational_free_energy_meV_per_atom": {"50 K": 27, "100 K": 23, "200 K": 2, "298 K": -30, "600 K": -171, "1000 K": -418}, "vibrational_entropy_J_per_K_mol_atoms": {"50 K": 3.5, "100 K": 12.4, "200 K": 26.4, "298 K": 35.7, "600 K": 52.7, "1000 K": 65.3}, "isochoric_heat_capacity_J_per_K_mol_atoms": {"50 K": 8.2, "100 K": 17.2, "200 K": 22.5, "298 K": 23.8, "600 K": 24.6, "1000 K": 24.8}, "isochoric_specific_heat_at_298_K_J_per_g_K": 0.29, "mean_on_site_force_constant_N_per_m": {"Ca": 87, "Rh": 116}, "rms_displacement_along_one_axis_at_298_K_Å": {"Ca": 0.088, "Rh": 0.08}, "rms_displacement_along_one_axis_at_0_K_Å": {"Ca": 0.05, "Rh": 0.038}}, "ground_state": {"method": "r²SCAN", "program": "dft", "energy_above_hull_meV_per_atom": 7, "magnetic_order": "none"}, "notes_on_the_results": {"notes": ["The zone's boundary is listed only where a wave doubles the cell. The softest mode there has 94% of its kinetic energy on Rh, and moves the atoms mostly across the wavevector. Rh moves furthest.", "The spectrum has no gap wider than 6 cm⁻¹.", "The remaining notes are on the crystal's structure and ground state.", "The crystal lies 7 meV per atom above another structure of this formula, one built by analogy with a form of Ca₂RhAl₃, in space group P6_3/mmc."]}, "run_times": {"this_property": ["r²SCAN single point (6 atoms, 10×10×10 k-mesh): 11 s on 4 vCPUs (Intel Xeon).", "r²SCAN single point, 7 runs: from 35 s (6 atoms, 10×10×10 k-mesh) to 95 s (12 atoms, 500 k-points) on 16 vCPUs (Intel Xeon), summing to 6.8 min.", "phonopy, phonon spectrum and thermal properties from given force constants (6 atoms): 3 s on 4 vCPUs (AMD EPYC).", "phonopy, phonon density of states from given force constants (6 atoms): 1 s on 4 vCPUs (AMD EPYC).", "phonopy, phonon dispersion from given force constants (6 atoms): 2 s on 4 vCPUs (AMD EPYC).", "Together these used 1.8 vCPU-hours."]}}